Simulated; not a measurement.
{"formula": "Y6WO12", "space_group": "R-3", "property": "surface energy and band edges", "of": {"face": "(0 0 0 1)", "termination": "3 O, with 3 O at 0.42 Å and 3 Y at 0.83 Å beneath it as cut"}, "method": {"name": "r²SCAN on a slab, with HSE06 for the band edges that are marked so", "program": "dft", "known_error": "In our tests on ten faces, ionisation energies were on average 0.4 eV off in HSE06 and 0.8 in r²SCAN, and up to 1.1 and 1.7 too low (MgO), and seven faces' affinities 0.3 and 0.4 eV off on average, and up to 0.9 and 1.2; the surface energy is untested."}, "notes": ["The band edges are the crystal's own, and leave out the face's states in the gap.", "The cut breaks 14.5 Y–O (2.29 to 2.37 Å) bonds per nm², for the two new faces together.", "The slab is bare and stoichiometric. A learned potential (PET-OMat) chose its cut and starting positions, from which r²SCAN relaxed it, with its middle held. A reconstruction may have been missed.", "The values leave out spin–orbit coupling.", "The remaining notes are on the crystal's structure and ground state.", "In a wide-gap oxide of Ti, V, Nb, Ta, Mo or W, the gap in r²SCAN is typically 0 to 15% below the measured edge of absorption, by our tests."], "structure": {"cell": {"a": 9.762, "c": 9.323}, "sites": [["Y", "18f", 0.0419, 0.2546, 0.6439], ["W", "3a", 0, 0, 0], ["O", "18f", 0.0318, 0.2234, 0.4002], ["O", "18f", 0.0377, 0.1825, 0.8878]], "relaxed_in": "r²SCAN", "starting_structure": "a measured one from the Crystallography Open Database", "slab": {"atoms": 114, "thickness_A": 18.6, "surface_cell": {"a": 9.76, "b": 9.76, "gamma": 60.0}}}, "values": {"surface_energy_J_per_m2": 0.89, "ionisation_energy_eV": 6.33, "electron_affinity_eV": 2.85, "ionisation_energy_hse06_eV": 7.07, "electron_affinity_hse06_eV": 2.52, "gap_at_face_eV": 3.3, "filled_surface_states_above_valence_top_eV": 0.19, "tensile_surface_stress_averaged_over_directions_N_per_m": 2.1, "outer_atoms_move_out_from_slab_middle_A": {"O": -0.11}}, "ground_state": {"method": "r²SCAN", "program": "dft", "energy_above_hull_meV_per_atom": 0, "magnetic_order": "none"}, "run_times": {"this_property": ["The learned potential PET-OMat, first guess at the structure, which DFT may not use (19 atoms): 12 s on 4 vCPUs (Intel Xeon).", "The learned potential PET-OMat, screening and relaxations of candidate slabs, 3 runs (at most 128 atoms): from 95 s (1 face) to 7.8 min (15 faces) on 16 vCPUs, summing to 15 min.", "r²SCAN relaxation in a fixed cell, 6 runs (cell with vacuum): from 73 s (57 atoms, 6 k-points, 7 steps) to 15 min (171 atoms, 3 k-points, 9 steps) on 16 vCPUs (AMD EPYC), summing to 29 min.", "r²SCAN single point, 9 runs (cell with vacuum): from 19 s (76 atoms, 9 k-points) to 4.4 min (171 atoms, 4 k-points) on 16 vCPUs, summing to 11 min.", "r²SCAN single point, 3 runs (19 atoms): from 7 s (52 k-points) to 10 s (72 k-points) on 4 vCPUs (AMD EPYC), summing to 25 s.", "r²SCAN single point with band energies, 3 runs (cell with vacuum): from 99 s (114 atoms, 9 k-points, bands at 6 k-points) to 6.3 min (171 atoms, 4 k-points, bands at 11 k-points) on 16 vCPUs, summing to 13 min.", "r²SCAN single point with band energies, 2 runs (19 atoms, bands at 1 k-point): 3 s (3×3×3 k-mesh) and 5 s (54 k-points) on 4 vCPUs (AMD EPYC).", "HSE06 single point with band energies (19 atoms, 3×3×3 k-mesh, bands at 4 k-points): 75 s on 16 vCPUs (Intel Xeon).", "HSE06 single point, 2 runs (4 k-points, cell with vacuum): 5.3 min (57 atoms) and 8.9 min (76 atoms) on 16 vCPUs (AMD EPYC).", "HSE06 single point (114 atoms, 2 k-points, cell with vacuum): 15 min on 32 vCPUs (AMD EPYC).", "Together these used 30 vCPU-hours.", "These runs were for 3 cuts of its faces together."]}}